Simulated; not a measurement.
{"formula": "Y2OS2", "space_group": "P2_1/c", "property": "point defect", "of": {"defect": "N on S's site", "site": ["S", "4e", 0.4241, 0.2234, 0.4694]}, "method": {"name": "r²SCAN supercell at one k-point, searched from several starting structures in PBEsol, relaxed in VASP, given its energies by single points in our DFT code, corrected for its size, and set against HSE06's band edges", "program": "VASP 6.6.1 for the supercells' structures, with our DFT code for their energies, our DFT code for the band edges and the permittivity, and pydefect 0.10.1 for the correction", "known_error": "Twenty-four acceptors' levels were 0.26 eV from measured ones on average, and mostly too deep; formation energies were 0.5 eV off for Schottky and Frenkel pairs, nearly all in halides, and a like calculation of neutral oxygen vacancies was 0.8 eV off. All those tests but the oxygen vacancies' had VASP's energies for the supercells, and not our DFT code's. The cells weren't relaxed again in our DFT code, which would usually change the energies only slightly. A capture's relaxation and emission peak are more sensitive to that."}, "notes": ["N₂ and O₂ are taken as no richer than at 1000 K and 1 bar, and all else is at 0 K.", "The remaining notes are on the crystal's structure and ground state.", "The gap in r²SCAN is typically 20 to 30% too narrow, by our tests."], "structure": {"cell": {"a": 8.282, "b": 6.89, "c": 6.866, "beta": 99.48}, "sites": [["Y", "4e", 0.0757, 0.1444, 0.3217], ["Y", "4e", 0.3612, 0.5541, 0.2497], ["O", "4e", 0.1166, 0.0872, 0.6494], ["S", "4e", 0.1801, 0.6335, 0.5758], ["S", "4e", 0.4241, 0.2234, 0.4694]], "relaxed_in": "r²SCAN", "starting_structure": "a measured one from the Crystallography Open Database"}, "values": {"host_band_gap_eV": 3.58, "stable_charges": null, "transition_levels": [{"charges": "+3/+2", "above_valence_band_eV": null, "below_conduction_band_eV": null}, {"charges": "+2/+1", "above_valence_band_eV": null, "below_conduction_band_eV": null}, {"charges": "+1/-1", "above_valence_band_eV": 1.48, "below_conduction_band_eV": 2.1}], "formation_energy_with_fermi_level_at_valence_band_top_eV": {"+3": null, "+2": null, "+1": null, "0": 2.74, "-1": 3.88}, "formation_energy_with_fermi_level_in_mid_gap_eV": 2.09, "growth_for_these_energies": {"favours_the_defect": "most", "chemical_potentials_from_elements_at_0_K_eV": {"N": -1.03, "S": -2.0}, "in_equilibrium_with": ["the phases into which the crystal would decompose, in its place", "N₂ gas at 1000 K and 1 bar", "solid Y₂S₃ (structure by analogy)", "solid Y₄N₂S₃ from the Materials Project"]}, "unpaired_electrons": {"+3": null, "+2": null, "+1": null, "-1": 0}, "capture_of_a_carrier": {"charge_before": 0, "captures": "electron", "zero_phonon_line_eV": 2.44, "relaxation_energy_eV": null, "mean_phonon_energy_meV": null, "huang_rhys_factor": null, "classical_barrier_to_nonradiative_capture_eV": null, "emission_peak_if_radiative_eV": null, "emission_width_at_300_K_eV": null}}, "ground_state": {"method": "r²SCAN", "program": "our DFT code", "energy_above_hull_meV_per_atom": 11, "magnetic_order": "none"}, "notes_on_the_results": {"notes": ["Charges from +3 to −1 were calculated, in a supercell of 60 atoms whose images lie 9.7 Å apart. There, at one mean-value k-point, away from Γ, VASP relaxed 18 defect structures with PBEsol, and then, with r²SCAN, the best at each charge that the defect held. A relaxation stops, often at its first step in the second functional, once it is predicted to gain under 4 meV more in the first or 8 meV in the second, and that gain is counted. One that runs out of steps may have up to 50 meV left. The size correction (after Kumagai and Oba) uses a static permittivity of 15.8 to 17.3 by axis. Of two sites it is on the one that is lowest at a charge of −1, by 0.14 eV in PBEsol. Its other charges were started only there, and on another site its levels may differ.", "Aligned by the mean electrostatic potential, HSE06's valence-band top lies 0.43 eV below r²SCAN's, and its conduction-band bottom 0.19 eV above r²SCAN's, whose gap is 2.97 eV with the supercell's settings. Unless it is said below, a deep level stays put while those edges move, so its depth changes by that edge's shift.", "The formation energies and levels are from single points in our DFT code with r²SCAN, at the same k-point, on the structures that VASP relaxed: the perfect cell's and the defect's at charges of +3, +2, +1, 0 and −1. The elements' energies are our DFT code's too, as the chemical potentials are. The structures, the spins, the orbitals that decide which states count and the relaxation that follows a capture are VASP's. So are r²SCAN's own gap and band edges above.", "The level (+1/−1) takes more than one electron at once (negative U), and there the charge 0 lies 0.34 eV higher.", "At a charge of −1, it has 4 Y at 2.35 to 2.42 Å, 1 O at 3.28 Å and 1 S at 3.40 Å, where S had 5 Y at 2.74 to 2.95 Å, 1 O at 3.15 Å and 1 S at 3.33 Å (of which 1 Y is now 3.41 Å away), and lies 0.3 Å off the site. At a charge of +1, it has 1 S at 1.77 Å and 3 Y at 2.33 to 2.37 Å, where S had 5 Y at 2.74 to 2.95 Å, 1 O at 3.15 Å and 1 S at 3.33 Å (of which 2 Y are now 4.32 to 4.60 Å away, 1 O is now 4.62 Å away and 1 S is now 3.69 Å away), and lies 1.6 Å off the site. At a charge of +2, with one unpaired electron and 76% of the atoms' spin on one N and one S, it has 1 S at 1.67 Å and 3 Y at 2.39 to 2.54 Å, where S had 5 Y at 2.74 to 2.95 Å, 1 O at 3.15 Å and 1 S at 3.33 Å (of which 2 Y are now 4.30 to 4.61 Å away, 1 O is now 4.63 Å away and 1 S is now 3.60 Å away), and lies 1.6 Å off the site. At a charge of +3, it has 2 S at 1.77 to 1.81 Å and 2 Y at 2.28 to 2.33 Å, where S had 5 Y at 2.74 to 2.95 Å, 1 O at 3.15 Å and 1 S at 3.33 Å (of which 3 Y are now 4.28 to 4.68 Å away, 1 O is now 4.10 Å away and 1 S is now 5.13 Å away), and lies 2.3 Å off the site.", "These energies put the crystal 11 meV per atom above its competing phases of other formulas, which is within the functional's error, so it is taken as level with them, which narrows the chemical potentials' range or fixes them.", "At a charge of 0 the defect can capture an electron from the conduction-band bottom, which frees 2.44 eV. The energy that the atoms then give to phonons is too sensitive to the small forces that were left on the initial structure, so it isn't given, and nor is what follows from it. Any error in HSE06's gap passes into these energies. This capture is at the level (0/−1), 1.14 eV above the valence-band top and 2.44 eV below the conduction-band bottom. That isn't among the levels above, since the state at a charge of 0 misses being stable by 0.34 eV where it comes nearest. In that state, with one unpaired electron and 73% of the atoms' spin on one N, it has 3 Y at 2.30 to 2.36 Å and 1 S at 3.49 Å, where S had 5 Y at 2.74 to 2.95 Å, 1 O at 3.15 Å and 1 S at 3.33 Å (of which 2 Y are now 3.53 to 3.77 Å away and 1 O is now 3.73 Å away), and lies 0.8 Å off the site.", "At a charge of +3 it has moved so far that it is really an interstitial beside a vacancy. Only the nearest neighbours are listed, so longer bonds may be left out. HSE06 often makes so wide a gap too narrow, by a few tenths of an eV or, in the widest, by over 2 eV, so levels may lie further from one edge or both than is given, and one just inside the true gap may be missed. The edges' error also passes into the formation energies of charged states, and of those with a shallow or localised carrier.", "With two or more holes, this defect may have a lower structure than the search found, since the atoms around it can then bond or move in more ways than were tried. So the values that this is likeliest to change aren't given, and the others are for the structures that were found."]}, "run_times": {"this_property": ["Our DFT code, r²SCAN single point (20 atoms, 24 k-points): 11 s on 4 vCPUs (AMD EPYC).", "Our DFT code, HSE06 single point with band energies (20 atoms, 24 k-points, bands at 1 k-point): 1.8 min on 16 vCPUs (AMD EPYC).", "Our DFT code, r²SCAN single point with band energies (20 atoms, 54 k-points, bands at 4 k-points): 18 s on 4 vCPUs (AMD EPYC).", "Our DFT code, r²SCAN DFPT Γ-point phonons, permittivity and Born charges with their ground state (20 atoms, 24 k-points, further k-points of its own for the field's response): 55 s on 16 vCPUs (AMD EPYC).", "pydefect, finite-size charge corrections, 22 runs: 2 to 3 s each on 4 vCPUs, summing to 51 s.", "Our DFT code, r²SCAN single point, 6 runs (60 atoms, 1 k-point): from 20 s to 57 s (spin-polarised, charged cell) on 4 vCPUs (Intel Xeon), summing to 3.3 min.", "Its runs, timed or not, include those on the perfect crystal, and any on an element, but not those behind its hull of competing phases."]}}